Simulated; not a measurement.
{"step": "Ti(N(CH3)2)* → Ti* + N(CH3)2*", "face": "C49-TiSi₂(021)", "about": "Part of a network of reactions for the thermal atomic layer deposition of TiSi2 on itself. The slab was cut from the crystal at rev-vdW-DF2's lattice (a = 3.537, b = 13.585, c = 3.572 Å), and is 8.6 Å thick, with its lowest 56% of atoms held and Si outermost. In rev-vdW-DF2 it had the lowest surface energy, by only 0.1%, of 34 endings of 9 low-index faces that aren't polar, each in its smallest cell, at chemical potentials midway between those of the film's equilibria with its two neighbouring solids. In rev-vdW-DF2's tests of this slab with Cl, CO and an adatom, a finer k-mesh than the energies' moved an energy of adsorption by up to 0.010 eV (0.7%), a wider cell (where the site was the same) by 0.01 eV (0.8%), and more held layers by 0.04 eV (3.3%), where the percentages are of those energies' mean size. By rev-vdW-DF2's static energies this ending would take up more Si even at the film's Si-poor limit, so a lone fragment here binds to a face that would probably be partly covered. The solid TiSi2 of a cycle's reactions is the usual form, against which this one's static energy is -0.015 eV an atom in rev-vdW-DF2. The film is taken to be this form of the crystal, though it may grow in another, or be amorphous.", "method": "Plane-wave PAW DFT in our DFT code. rev-vdW-DF2 made the structures and vibrations, from starts that learned potentials proposed, and r²SCAN+rVV10, optB88-vdW and RPBE are single points on those structures. optB88-vdW is close kin to rev-vdW-DF2, so their agreement shows little, and RPBE has no dispersion, so it binds large fragments too weakly. A star marks what is adsorbed. Each fragment is alone in its cell on a clean face, where a film that grows is crowded and rough. Energies are electronic, with no zero-point energy unless they say so. The slab is Ti30Si60, with its lowest 50 atoms held, in a cell of 1.36 nm² by 25 Å, with a dipole correction. Its k-mesh is 2×2 shifted for structures and 3×3 for energies, which are extrapolated from a Gaussian smearing of 0.2 eV. Each energy had a search for lower electronic states. rev-vdW-DF2's also tested for a magnet, and the other methods have spin only where it found one. Wavenumbers are with the slab held still, so by the reduced mass the stretch of a bond to one of its atoms is too low, by up to about half where that atom is much the lighter. Reactants and products are each at their lowest found, and apart, from runs that aren't among those timed here. Atoms count as bonded within 1.22 times the sum of their covalent radii plus 0.1 Å, and hollows of different stacking aren't told apart.", "search": "The learned potential PET-MAD began 18 scans and 40 guesses with the bonds half made, and refined the lowest, which it also tried at 24 other places. Another learned potential climbed from 32 copies of the lowest tops. DFT tried 3 of the lowest paths, and a lower one may exist. Moves between sites and conformers are taken to be faster than the step. One calculator jumped between all these structures, which is the likely cause of any warning on its trajectory's energy.", "known_errors": ["Against 15 barriers of small molecules on Ru, Rh, Ir and NiAl, derived from measurements (three are those of functionals that match molecular beams, one of them RPBE), the mean absolute error was 0.41 eV (46% of the mean size) in rev-vdW-DF2, 0.50 (55%) in r²SCAN+rVV10, 0.35 (39%) in optB88-vdW and 0.16 (18%) in RPBE. On average rev-vdW-DF2 put the 7 from the gas 0.56 eV (77%) too low, the 5 splittings on the surface 0.29 eV (31%) too low and the 3 recombinations 0.28 eV (22%) too high. In rev-vdW-DF2, 29 differences between them of over 0.2 eV (0.87 on average) were 58% off, and 86% had the right sign. So rev-vdW-DF2 missed our pass mark (0.2 eV and 25%, with differences under 50% off and 85% right in sign). RPBE met it. Trends between faces are barely tested. No measured case had a halogen, a precursor or a large ligand, or was on Mo or a silicide.", "In all 26 whole reactions that were checked against tabulated enthalpies (of metal halides, carbonyls and RuO₄), all four methods put the way from the gaseous precursor to the film too far uphill, by a mean 1.6 to 1.9 eV a molecule (47% to 57% of the mean size). Their spread doesn't show this error, and how it's shared among the steps is unknown.", "A random 162 steps were searched again on PET-MAD alone, about three times as hard and from another seed. In rev-vdW-DF2 its top was over 0.1 eV lower (about 14% of a typical barrier) in 24, and that much higher in 11. Only 10 of the lower ones were converged saddles that lead to the products, and those were at most 0.5 eV lower.", "As a test of the program alone, VASP made r²SCAN+rVV10 single points on the same structures for 1099 steps of smaller fragments without spin. Its barriers differed from our DFT code's by a mean 0.004 eV (0.6% of their mean size), and by at most 0.03."], "outcome": "The top is a saddle that was converged on DFT's forces, with a negative curvature along its mode. DFT relaxations from its two sides gave the structures before and after it. Those could stop at 0.05 eV/Å, so either may be a shelf and no true minimum.", "top_above_the_reactants_eV": {"rev-vdW-DF2": 1.42, "r²SCAN+rVV10": 1.38, "optB88-vdW": 1.42, "RPBE": 1.72, "range": "0.34 eV, 23% of their mean size (0.04 eV without RPBE)"}, "reaction_energy_eV": {"rev-vdW-DF2": 0.23, "r²SCAN+rVV10": 0.2, "optB88-vdW": 0.3, "RPBE": 0.68, "range": "0.48 eV, 136% of their mean size (0.10 eV without RPBE)", "signs": "agree"}, "rates": {"about": "By transition-state theory, at kT/h over the highest in free energy of the top and the two sides, with no tunnelling, diffusion or count of equivalent paths. Where two fragments meet, a constant is per site, and is to be multiplied by both coverages. The adsorbate's atoms vibrate harmonically on a rigid slab, with imaginary modes and those under 50 cm⁻¹ raised to that, which understates the entropy of what is loosely bound.", "°C": [200, 300, 400], "forward": {"rev-vdW-DF2_zero_point_change_to_the_top_eV": -0.01, "rev-vdW-DF2_prefactor_over_the_top_at_300_°C_per_s": "2.8e+11", "log10_rate_constant_per_s": {"rev-vdW-DF2": [-3.5, -0.9, 0.9], "r²SCAN+rVV10": [-3.1, -0.5, 1.2], "optB88-vdW": [-3.5, -0.9, 0.9], "RPBE": [-6.7, -3.6, -1.3], "range": [3.6, 3.1, 2.5], "range_without_RPBE": [0.4, 0.4, 0.3]}}, "backward": {"rev-vdW-DF2_zero_point_change_to_the_top_eV": -0.06, "rev-vdW-DF2_prefactor_over_the_top_at_300_°C_per_s": "2.1e+13", "log10_rate_constant_per_s": {"rev-vdW-DF2": [1.2, 3.4, 4.9], "r²SCAN+rVV10": [1.4, 3.5, 5.0], "optB88-vdW": [2.0, 4.0, 5.4], "RPBE": [2.9, 4.7, 6.0], "range": [1.7, 1.3, 1.1], "range_without_RPBE": [0.8, 0.6, 0.5]}}}, "in_rev-vdW-DF2": {"apart": {"Ti(N(CH3)2)*": "Ti to 4 Si and 2 Ti", "Ti*": "Ti to 4 Si and 2 Ti", "N(CH3)2*": "N to 1 Si and 1 Ti"}, "along_the_path": {"before": {"eV_against_the_top_on_the_structures_mesh": -0.62, "parting_Ti1–N6_Å": 2.21, "bonded": "Ti to 4 Si and 1 Ti; N to 1 Si"}, "top": {"eV_against_the_top_on_the_structures_mesh": 0.0, "parting_Ti1–N6_Å": 2.95, "bonded": "Ti to 4 Si and 1 Ti; N to 1 Si"}, "after": {"eV_against_the_top_on_the_structures_mesh": -0.34, "parting_Ti1–N6_Å": 3.67, "bonded": "Ti to 4 Si and 1 Ti; N to 1 Si and 1 Ti"}}, "at_the_top": {"bonds_to_the_slab_Å": {"Ti1–Ti(s)": [2.48], "Ti1–Si(s)": [2.5, 2.64, 2.67, 2.83], "N6–Si(s)": [1.8]}, "own_bonds_Å": {"C2–N6": 1.47, "N6–C7": 1.45}, "bader_charge_e": 0.2, "bader_charges_e": {"Ti1": 0.98, "C2": 0.31, "N6": -1.41, "C7": 0.31}, "work_function_eV": {"clean": 4.95, "with_it": 4.09}, "d_band_centre_of_the_bonded_atoms_when_clean_eV": 1.01, "moment_of_the_cell_μB": 0.57, "largest_move_of_a_slab_atom_Å": 0.32, "wavenumbers_cm-1": "115i 102 116 131 143 179 231 246 252 287 307 521 919 1030 1071 1102 1128 1214 1363 1390 1412 1417 1429 1465 2539 2868 2934 2945 3000 3026", "structure_Å": "Ti1 0.00 0.00 1.01; C2 -1.05 3.48 2.19; H3 -1.39 2.71 2.92; H4 -0.65 4.34 2.75; H5 -1.93 3.81 1.63; N6 -0.03 2.94 1.29; C7 1.10 2.44 2.06; H8 1.34 3.14 2.88; H9 1.99 2.29 1.45; H10 0.87 1.47 2.60; Ti(s) -0.20 0.07 -1.45; Si(s) -0.48 2.42 -0.37; Si(s) 2.30 0.30 -0.30; Si(s) -2.48 0.15 0.13; Si(s) 0.12 -2.32 0.11"}}, "run_times": ["a search for a fragment's poses with the learned potential PET-MAD (100 atoms): 940 s on 16 vCPUs (Intel Xeon).", "a search for a step's saddles with the learned potential PET-MAD (100 atoms): 2,445 s on 16 vCPUs (Intel Xeon).", "rev-vdW-DF2 search for a saddle and its ends in our DFT code, with the learned potential PET-MAD choosing the steps, 2 runs (100 atoms): 1,432 to 1,982 s each on 16 vCPUs (Intel Xeon).", "rev-vdW-DF2 relaxation of a slab in our DFT code (90 atoms): 52 s on 16 vCPUs (Intel Xeon).", "rev-vdW-DF2 single point on a slab in our DFT code, with a search for lower electronic states, 3 runs (90 to 100 atoms): 31 to 550 s each on 16 vCPUs (AMD EPYC, Intel Xeon).", "r²SCAN+rVV10 single point on a slab in our DFT code, with a search for lower electronic states, 2 runs (90 to 100 atoms): 119 to 510 s each on 16 vCPUs (AMD EPYC, Intel Xeon).", "optB88-vdW single point on a slab in our DFT code, with a search for lower electronic states, 2 runs (90 to 100 atoms): 33 to 552 s each on 16 vCPUs (AMD EPYC, Intel Xeon).", "RPBE single point on a slab in our DFT code, with a search for lower electronic states, 2 runs (90 to 100 atoms): 44 to 799 s each on 16 vCPUs (AMD EPYC, Intel Xeon).", "searches for saddles and their ends with a learned potential, and not DFT (100 atoms): 32 s on one shared H100.", "rev-vdW-DF2 force constants of an adsorbate by finite differences in our DFT code, 2 runs (100 atoms): 880 to 1,351 s each on 16 vCPUs (AMD EPYC, Intel Xeon)."]}